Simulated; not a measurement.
{"formula": "MgWO4", "space_group": "P2/c", "property": "a structure, formation energy and energy above competing phases from up to four learned potentials", "method": {"name": "a look by learned potentials, starting from the crystal as relaxed in r²SCAN", "program": "UPET 0.3.1; MACE 0.3.16; ASE 3.30", "run_in": "the learned potential PET-MAD", "as_run": ["Learned potentials relaxed the crystal again, with its symmetry kept, so the structure and all values here come from their relaxations and not from DFT's. They give no moments and no gap. This is PET-MAD's structure."], "in_general": "Up to four learned potentials, and not DFT, relax the crystal, its elements and its likeliest competing phases: PET-MAD 1.6 and PET-OMATPES, which learned r²SCAN, and PET-OMat and MACE-MPA-0, which learned PBE. The first that suits it gives the values. None has dispersion or tells magnetic orders apart. For nine in ten dense, nonmagnetic crystals, volume was within 1% of r²SCAN's, and energy above competing phases within 25 meV per atom. ASE relaxes each structure, and our own scripts compare their energies. A gas is taken as a solid, with a fixed correction to r²SCAN's gas in the potentials that learned that functional."}, "notes": ["potential | learned from | space group | volume (Å³ per atom) | formation energy (eV per atom) | height above the lowest mixture (meV per atom) | height above the formula's lowest other listed structure (meV per atom)", "Fixed settings of the potentials' relaxations of a crystal and its competing phases, unless a run says otherwise: BFGS moves the atoms and the cell together, in steps of up to 0.15 Å, until the forces are under 0.003 eV/Å or ten energies in a row lie within 0.04 meV per atom. It stops after 300 steps, or fewer in a cell of over 20 atoms, and has then settled only if its energy moved by under 2 meV per atom in the last fifth of those steps."], "structure": {"cell": {"a": 4.685, "b": 5.687, "c": 4.923, "beta": 90.5}, "sites": [["Mg", "2e", 0, 0.1712, 0.25], ["W", "2f", 0.5, 0.6827, 0.25], ["O", "4g", 0.243, 0.1229, 0.5995], ["O", "4g", 0.284, 0.3925, 0.0634]], "relaxed_in": "r²SCAN", "starting_structure": "a measured one from the Crystallography Open Database"}, "values": {"volume_in_a_learned_potential_at_its_own_relaxed_structure_in_Å³_per_atom": 10.9, "formation_energy_in_a_learned_potential_at_its_own_relaxed_structures_in_eV_per_atom": -2.66, "energy_above_competing_phases_in_a_learned_potential_at_its_own_relaxed_structures_in_meV_per_atom": -97}, "notes_on_the_results": {"notes": ["Learned potentials relaxed the crystal again, with its symmetry kept, so the structure and all values here come from their relaxations and not from DFT's. They give no moments and no gap. This is PET-MAD's structure.", "Relaxed MgWO₄: space group P2/c, 12 atoms in the primitive cell, 10.90 Å³ per atom, 6.91 g/cm³", "{\"group\": \"P2/c\", \"cell\": {\"a\": 4.679, \"b\": 5.676, \"c\": 4.925, \"beta\": 90.64}, \"sites\": [[\"Mg\", \"2e\", 0, 0.1707, 0.25], [\"W\", \"2f\", 0.5, 0.6831, 0.25], [\"O\", \"4g\", 0.2424, 0.1219, 0.5997], [\"O\", \"4g\", 0.2842, 0.3925, 0.0628]]}", "Neighbours: Mg has 6 O (2 at 2.06, 2 at 2.07 and 2 at 2.15 Å) [MgO₆ octahedron, angles 79 to 105°]. W has 6 O (2 at 1.79, 2 at 1.90 and 2 at 2.14 Å) [WO₆ octahedron, uneven bonds, angles 74 to 104°]. O1 has 1 W at 1.79 Å and 2 Mg at 2.07 and 2.15 Å. O2 has 2 W at 1.90 and 2.14 Å and 1 Mg at 2.06 Å. The shortest Mg–Mg distance is 3.13 Å, W–W 3.22 Å and Mg–W 3.48 Å.", "PET-MAD | r²SCAN | P2/c | 10.90 | −2.660 | −97 | −50", "PET-OMATPES | r²SCAN | P2/c | 10.96 | −2.610 | −96 | −52", "PET-OMat | PBE | P2/c | 11.45 | not given | not given | −30", "MACE-MPA-0 | PBE | P2/c | 11.52 | not given | not given | −23", "Each potential's energies are on its own scale. It relaxed the elements too, and the listed phases that were likeliest to compete: 10 compounds of other formulas and one other structure of this formula. In PET-MAD the energy above these competing phases is −97 meV per atom, which is the height above the mixture.", "PET-OMat and MACE-MPA-0 learned the oxides and fluorides of W with a Hubbard U and the metal without, so those energies can't be compared. Given the above, the following numbers count as no result, and can be far off. PET-OMat gave a formation energy of −1.374 eV per atom and a height of −56 meV per atom above the lowest mixture. MACE-MPA-0 gave a formation energy of −1.296 eV per atom and a height of −53 meV per atom above the lowest mixture.", "In PET-MAD and PET-OMATPES, the lowest mixture is 56% Mg₃WO₆ (from Alexandria, space group R-3) and 44% WO₃ (from the Materials Project, space group Pbcn), by atoms. In PET-OMat, it is 56% Mg₃WO₆ (from Alexandria, space group R-3) and 44% WO₃ (from the Materials Project, space group Pm-3m, relaxed from P4/nmm), by atoms. In MACE-MPA-0, it is 56% Mg₃WO₆ (from Alexandria, space group R-3) and 44% WO₃ (from the Materials Project, space group P-1), by atoms. In each potential, the formula's lowest other listed structure is MgWO₄ (from the Materials Project, space group P2/c).", "Relaxing the crystal took 12 steps in PET-MAD, 11 steps in PET-OMATPES (from PET-MAD's result), 15 steps in PET-OMat and 17 steps in MACE-MPA-0."]}, "run_times": {"this_calculation": ["The learned potentials MACE-MPA-0, PET-MAD, PET-OMat and PET-OMATPES, relaxation in each, 17 runs: from 25 s (2 atoms) to 97 s (32 atoms) on 4 vCPUs (AMD EPYC), summing to 13 min."]}}